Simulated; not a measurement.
{"formula": "CdGeTeO6", "space_group": "P-31c", "property": "refractive index and optical absorption", "method": {"name": "r²SCAN by independent particles, moved to HSE06's gap, without excitons, local fields, phonons or spin–orbit coupling", "program": "dft", "known_error": "In our tests on 54 crystals with direct gaps over 1.2 eV, it missed the refractive index measured below the gap by 3% on average, while Abbe numbers were about a quarter too high, and absorption near the edge was often only half the measured."}, "notes": ["If p, d or f levels of Te form a band edge, spin–orbit coupling mixes them, which can brighten a weak or forbidden transition, though not one that parity forbids, and can shrink the spread between polarisations.", "The onsets share the error of HSE06's gap. In our tests on 31 oxides and halides of Zn, Cd, Ga, In, Ge, Sn or Sb, HSE06's gap was nearly always narrower than the measured one, by 0.55 eV on average.", "The remaining notes are on the crystal's structure and ground state.", "The gap in r²SCAN is typically 20 to 30% too narrow, by our tests."], "values": {"refractive_index_at_long_wavelengths": 1.9, "electronic_permittivity": 3.61, "refractive_index_at_589_nm": 1.93, "refractive_index_at_589_nm_by_polarisation": {"across c": 1.95, "along c": 1.89}, "birefringence_at_long_wavelengths": 0.058, "birefringence_at_589_nm": 0.059, "abbe_number": 39, "onset_of_direct_absorption_at_1_per_μm_eV": 4.24, "onset_above_band_gap_eV": 0.4, "onset_of_direct_absorption_at_10_per_μm_eV": 5.27, "direct_absorption_at_589_nm_per_μm": 0, "efficiency_of_an_ideal_solar_cell_0.5_μm_thick_by_direct_absorption_percent": 0.0}, "structure": {"cell": {"a": 5.05, "c": 9.75}, "sites": [["Cd", "2b", 0, 0, 0], ["Ge", "2c", "1/3", "2/3", 0.25], ["Te", "2d", "2/3", "1/3", 0.25], ["O", "12i", 0.0046, 0.3731, 0.1418]], "relaxed_in": "r²SCAN", "starting_structure": "a calculated one from the Alexandria database"}, "ground_state": {"method": "r²SCAN", "program": "dft", "energy_above_hull_meV_per_atom": 0, "magnetic_order": "none"}, "notes_on_the_results": {"notes": ["Every transition is moved up by 1.06 eV, which makes the least direct gap 3.93 eV, as in HSE06. The band gap in HSE06 is 3.84 eV, and without phonons nothing is absorbed between the two.", "The transition across r²SCAN's least direct gap, at Γ, is forbidden or nearly so: its Kane energy 2|p|²/m is under 0.01 eV. The first transition at that point whose mean Kane energy is 1 eV or more lies 0.30 eV higher.", "Direct absorption that is under 1 per μm, but can still matter in a thick piece, begins at the least direct gap of 3.93 eV.", "Some polarisation reaches 1 per μm at 4.20 eV, and at 4.44 eV all of them do, a spread of 0.24 eV. By axis, it is first reached at 4.44 eV across c and 4.20 eV along c.", "Up to 11 eV, the mean ε₂, smoothed by 0.1 eV, has a peak of 2.3 at 6.3 eV."]}, "run_times": {"this_property": ["HSE06 single point with band energies (18 atoms, 48 k-points, bands at 4 k-points): 47 s on 16 vCPUs (Intel Xeon).", "r²SCAN single point with independent-particle optics (18 atoms, 75 k-points, 136 bands, k·p interpolation between the k-points): 64 s on 4 vCPUs (Intel Xeon).", "r²SCAN single point with independent-particle optics (18 atoms, 75 k-points, 1 k-point for the optics, 28 empty bands): 18 s on 4 vCPUs (Intel Xeon).", "Together these used 18 vCPU-minutes."]}}